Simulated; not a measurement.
{"formula": "SiO2", "space_group": "C222_1", "property": "infrared spectrum", "method": {"name": "r²SCAN, from the harmonic vibrations at Γ and the Born charges", "program": "dft", "known_error": "In our tests of r²SCAN on 200 measured infrared and Raman lines of 41 crystals, half of the frequencies were within 1.6% and nine in ten within 7%, soft ones worst, but no intensity was compared with a measurement."}, "notes": ["By symmetry, the optical modes are 8A, seen in Raman spectra alone; and 9B1 + 8B2 + 8B3, seen in both Raman and infrared spectra.", "Only a few kinds of bond are examined in naming a mode's motion, so it may also stretch others.", "The lines are at their harmonic, transverse frequencies. Stability away from Γ wasn't calculated. Intensities are areas, averaged over directions and for a mole of the formula as it's written. A relative one has the largest as 100, and is null where symmetry forbids the line. Brackets give the direction of the field that is absorbed. Only the main shares of the kinetic energy are given.", "The remaining notes are on the crystal's structure and ground state.", "The gap in r²SCAN is typically 20 to 30% too narrow, by our tests."], "caution": "Some of these results are doubtful; see the notes after them.", "values": {"infrared_active_lines": 25, "strongest_line_cm-1": 1083, "its_intensity_km_per_mol": 612, "total_intensity_km_per_mol": 2495, "highest_polar_longitudinal_frequency_cm-1": 1284, "lines": [{"frequency_cm-1": 52, "symmetry": "B1 (∥ c)", "relative_intensity": 0, "raman_active": true, "kinetic_energy": "O 63%, Si 37%"}, {"frequency_cm-1": 63, "symmetry": "B3 (∥ a)", "relative_intensity": 0, "raman_active": true, "kinetic_energy": "O 99%"}, {"frequency_cm-1": 91, "symmetry": "A", "relative_intensity": null, "raman_active": true, "kinetic_energy": "O 73%, Si 27%"}, {"frequency_cm-1": 126, "symmetry": "B2 (∥ b)", "relative_intensity": 0, "raman_active": true, "kinetic_energy": "O 98%"}, {"frequency_cm-1": 217, "symmetry": "A", "relative_intensity": null, "raman_active": true, "kinetic_energy": "O 80%, Si 20%"}, {"frequency_cm-1": 228, "symmetry": "B3 (∥ a)", "relative_intensity": 0, "raman_active": true, "kinetic_energy": "O 88%"}, {"frequency_cm-1": 254, "symmetry": "B1 (∥ c)", "relative_intensity": 0, "raman_active": true, "kinetic_energy": "O 88%"}, {"frequency_cm-1": 275, "symmetry": "A", "relative_intensity": null, "raman_active": true, "kinetic_energy": "O 93%"}, {"frequency_cm-1": 336, "symmetry": "B2 (∥ b)", "relative_intensity": 0, "raman_active": true, "kinetic_energy": "O 81%, Si 19%"}, {"frequency_cm-1": 339, "symmetry": "B1 (∥ c)", "relative_intensity": 1, "raman_active": true, "kinetic_energy": "O 94%"}, {"frequency_cm-1": 377, "symmetry": "B2 (∥ b)", "relative_intensity": 0, "raman_active": true, "kinetic_energy": "O 99%"}, {"frequency_cm-1": 386, "symmetry": "A", "relative_intensity": null, "raman_active": true, "kinetic_energy": "O 88%"}, {"frequency_cm-1": 422, "symmetry": "B3 (∥ a)", "relative_intensity": 4, "raman_active": true, "kinetic_energy": "O 80%, Si 20%"}, {"frequency_cm-1": 429, "symmetry": "B1 (∥ c)", "relative_intensity": 5, "raman_active": true, "kinetic_energy": "O 71%, Si 29%"}, {"frequency_cm-1": 446, "symmetry": "B3 (∥ a)", "relative_intensity": 12, "raman_active": true, "kinetic_energy": "O 59%, Si 41%"}, {"frequency_cm-1": 451, "symmetry": "B2 (∥ b)", "relative_intensity": 29, "raman_active": true, "kinetic_energy": "O 66%, Si 34%"}, {"frequency_cm-1": 462, "symmetry": "B1 (∥ c)", "relative_intensity": 22, "raman_active": true, "kinetic_energy": "O 62%, Si 38%"}, {"frequency_cm-1": 464, "symmetry": "A", "relative_intensity": null, "raman_active": true, "kinetic_energy": "O 71%, Si 29%"}, {"frequency_cm-1": 500, "symmetry": "B3 (∥ a)", "relative_intensity": 13, "raman_active": true, "kinetic_energy": "O 53%, Si 47%"}, {"frequency_cm-1": 699, "symmetry": "B2 (∥ b)", "relative_intensity": 0, "raman_active": true, "kinetic_energy": "Si 79%, O 21%"}, {"frequency_cm-1": 760, "symmetry": "A", "relative_intensity": null, "raman_active": true, "kinetic_energy": "Si 96%"}, {"frequency_cm-1": 781, "symmetry": "B3 (∥ a)", "relative_intensity": 4, "raman_active": true, "kinetic_energy": "Si 87%", "motion": "stretches Si–O"}, {"frequency_cm-1": 782, "symmetry": "A", "relative_intensity": null, "raman_active": true, "kinetic_energy": "Si 86%"}, {"frequency_cm-1": 784, "symmetry": "B1 (∥ c)", "relative_intensity": 9, "raman_active": true, "kinetic_energy": "Si 85%, O 15%", "motion": "stretches Si–O"}, {"frequency_cm-1": 808, "symmetry": "B2 (∥ b)", "relative_intensity": 3, "raman_active": true, "kinetic_energy": "Si 78%, O 22%", "motion": "stretches Si–O"}, {"frequency_cm-1": 1082, "symmetry": "B1 (∥ c)", "relative_intensity": 1, "raman_active": true, "kinetic_energy": "O 77%, Si 23%", "motion": "stretches Si–O"}, {"frequency_cm-1": 1083, "symmetry": "B2 (∥ b)", "relative_intensity": 100, "raman_active": true, "kinetic_energy": "O 76%, Si 24%", "motion": "stretches Si–O"}, {"frequency_cm-1": 1086, "symmetry": "A", "relative_intensity": null, "raman_active": true, "kinetic_energy": "O 77%, Si 23%", "motion": "stretches Si–O"}, {"frequency_cm-1": 1087, "symmetry": "B3 (∥ a)", "relative_intensity": 95, "raman_active": true, "kinetic_energy": "O 77%, Si 23%", "motion": "stretches Si–O"}, {"frequency_cm-1": 1105, "symmetry": "B1 (∥ c)", "relative_intensity": 70, "raman_active": true, "kinetic_energy": "O 84%, Si 16%", "motion": "stretches Si–O"}, {"frequency_cm-1": 1170, "symmetry": "B1 (∥ c)", "relative_intensity": 32, "raman_active": true, "kinetic_energy": "O 94%", "motion": "stretches Si–O"}, {"frequency_cm-1": 1183, "symmetry": "B2 (∥ b)", "relative_intensity": 0, "raman_active": true, "kinetic_energy": "O 83%, Si 17%", "motion": "stretches Si–O"}, {"frequency_cm-1": 1258, "symmetry": "B3 (∥ a)", "relative_intensity": 4, "raman_active": true, "kinetic_energy": "O 78%, Si 22%", "motion": "stretches Si–O"}]}, "structure": {"cell": {"a": 4.933, "b": 8.82, "c": 8.209}, "sites": [["Si", "8c", 0.0906, 0.1639, 0.4372], ["O", "4a", 0.809, 0, 0], ["O", "4b", 0, 0.1542, 0.25], ["O", "8c", 0.161, 0.2181, 0.9515]], "relaxed_in": "r²SCAN", "starting_structure": "a calculated one from the Materials Project"}, "ground_state": {"method": "r²SCAN", "program": "dft", "energy_above_hull_meV_per_atom": 9, "magnetic_order": "none"}, "notes_on_the_results": {"notes": ["The second strongest line, at 1087 cm⁻¹, is 95% as strong as the strongest, so a small error could make them change places.", "The Born charges, as means over directions and each element's atoms, are 3.36 for Si and −1.68 for O. A line's dipole needn't follow from the mean Born charges, since their principal values run from −3.11 to −1.02 for O.", "The remaining notes are on the crystal's structure and ground state.", "The crystal's relaxation began in space group P2_1 with 12 atoms in the primitive cell, and ended within 0.03 Å of the higher symmetry of space group C222_1.", "The crystal lies 9 meV per atom above another structure of this formula, a measured one (COD 9005017) in space group P3_221."]}, "run_times": {"this_property": ["r²SCAN DFPT Γ-point phonons, permittivity and Born charges with their ground state (12 atoms, 48 k-points, further k-points of its own for the field's response): 19 s on 16 vCPUs (AMD EPYC)."]}}